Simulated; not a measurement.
{"formula": "W3Te2Se4", "space_group": "P-6m2", "property": "point defect", "of": {"defect": "F on Te's site"}, "method": {"name": "r²SCAN+rVV10 supercell at one k-point, searched from several starting structures in PBEsol, corrected for its size, and set against HSE06's band edges", "program": "VASP 6.6.1, with our DFT code for the band edges and the permittivity, and pydefect 0.10.1 for the correction"}, "notes": ["Charges from +1 to −1 were calculated, in a supercell of 81 atoms whose images lie 10.1 Å apart. There, at one mean-value k-point, away from Γ, VASP relaxed eleven defect structures with PBEsol, and then, with r²SCAN+rVV10, the best at each charge that the defect held. A relaxation stops, often at its first step in the second functional, once it is predicted to gain under 4 meV more in the first or 8 meV in the second, and that gain is counted. One that runs out of steps may have up to 50 meV left. The size correction (after Kumagai and Oba) uses a static permittivity of 6.0 to 16.1 by axis.", "F₂ is taken as no richer than at 1000 K and 1 bar, and all else is at 0 K.", "Only the nearest neighbours are listed, so longer bonds may be left out.", "The remaining notes are on the crystal's structure and ground state.", "Without spin–orbit coupling, a narrow gap in r²SCAN+rVV10 of a compound of Sb, Te, Hg or Tl can be too wide as well as too narrow.", "With spin–orbit coupling a gap in r²SCAN+rVV10 is usually too narrow, so it needn't be nearer the real one than the gap without."], "caution": "Some of these results are doubtful; see the notes after them.", "values": {"host_band_gap_eV": 1.09, "stable_charges": [1, 0], "transition_levels": [{"charges": "+1/0", "above_valence_band_eV": 1.04, "below_conduction_band_eV": 0.05, "kind": "shallow donor"}], "formation_energy_with_fermi_level_at_valence_band_top_eV": {"+1": 0.63, "0": 1.67, "-1": 3.04}, "formation_energy_with_fermi_level_in_mid_gap_eV": 1.18, "growth_for_these_energies": {"favours_the_defect": "most", "chemical_potentials_from_elements_at_0_K_eV": {"F": -3.39, "Te": -0.17}, "in_equilibrium_with": ["the phases into which the crystal would decompose, in its place", "elemental W", "solid WTe₂ from the Materials Project", "solid WF₆ from the Materials Project"]}}, "structure": {"cell": {"a": 3.373, "c": 20.91}, "sites": [["W", "1a", 0, 0, 0], ["W", "2h", "1/3", "2/3", 0.3295], ["Te", "2h", "1/3", "2/3", 0.0893], ["Se", "2g", 0, 0, 0.251], ["Se", "2g", 0, 0, 0.4079]], "relaxed_in": "r²SCAN+rVV10", "starting_structure": "a calculated one from the Alexandria database"}, "ground_state": {"method": "r²SCAN+rVV10", "program": "our DFT code", "energy_above_hull_meV_per_atom": 50, "magnetic_order": "none"}, "notes_on_the_results": {"notes": ["Aligned by the mean electrostatic potential, HSE06's valence-band top lies 0.15 eV below r²SCAN+rVV10's, and its conduction-band bottom 0.14 eV above r²SCAN+rVV10's, whose gap is 0.80 eV with the supercell's settings. These values leave out spin–orbit coupling, which narrows the ground state's gap by 0.24 eV. Unless it is said below, a deep level stays put while those edges move, so its depth changes by that edge's shift.", "The level (+1/0) is shallow: no deeper state of its electron was found by a search that began in PBEsol, and a hydrogen-like model with a calculated band mass of 0.48 free-electron masses binds it by roughly 0.049 eV. No negative state was found to be stable in the gap (though the crossing (+1/−1) lies only 0.11 eV inside the conduction band).", "At a charge of +1, it has 3 W at 2.22 Å, where Te had 3 W at 2.70 Å, and lies 0.7 Å off the site.", "At a charge of −1 it or the atoms near it can rearrange, but the best such structure that was found misses being stable by 0.28 eV where it comes nearest: it has 2 W at 2.23 Å, where Te had 3 W at 2.70 Å (of which 1 W is now 2.92 Å away), and lies 0.4 Å off the site.", "These energies put the crystal 50 meV per atom above its competing phases of other formulas, so it is taken as level with them, which narrows the chemical potentials' range or fixes them.", "At a charge of −1 the extra electrons spread widely from each of the search's usual starting structures that settled in PBEsol, whose conduction band lies too low. A DX centre isn't ruled out."], "on_the_method": {"known_error": "Twenty donors' levels were 0.15 eV from measured ones on average, but the seven deeper than 0.1 eV were 0.4 off and the worst 1.4; formation energies were 0.5 eV off for Schottky and Frenkel pairs, nearly all in halides, and a like calculation of neutral oxygen vacancies was 0.8 eV off."}}, "run_times": {"this_property": ["Our DFT code, r²SCAN single point, 2 runs (9 atoms): 12 s (98 k-points) and 16 s (242 k-points) on 4 vCPUs (AMD EPYC).", "Our DFT code, r²SCAN single point with band energies, 2 runs (9 atoms, 98 k-points): 12 s (bands at 6 k-points) and 16 s (bands at 39 k-points) on 4 vCPUs (AMD EPYC).", "Our DFT code, HSE06 single point with band energies (9 atoms, 128 k-points, bands at 3 k-points): 1.8 min on 16 vCPUs (AMD EPYC).", "Our DFT code, r²SCAN single point with band energies (9 atoms, 162 k-points, bands at 4 k-points): 12 s on 4 vCPUs (AMD EPYC).", "Our DFT code, r²SCAN DFPT Γ-point phonons, permittivity and Born charges with their ground state (9 atoms, 242 k-points, further k-points of its own for the field's response): 75 s on 16 vCPUs (AMD EPYC).", "pydefect, finite-size charge corrections, 14 runs: 2 to 4 s each on 4 vCPUs (AMD EPYC), summing to 42 s.", "Its runs, timed or not, include those on the perfect crystal, and any on an element, but not those behind its hull of competing phases."]}}